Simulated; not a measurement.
{"material": "amorphous Hf₅₉La₂₄Al₁₇ oxide", "family": "amorphous high-κ oxides", "design": {"base": "Hf", "second": "Al", "second_percent": 17, "third": "La", "third_percent": 24, "fourth": null, "fourth_percent": 0, "nitrogen": 0}, "nominal_atomic_percent": {"Al": 6.08, "Hf": 21.11, "La": 8.59, "O": 64.22}, "method": "One cell of this glass, which learned potentials quenched from the melt and DFT then relaxed. One cell's values scatter about the glass's. Springs kept the hot anions from pairing. So fast a quench leaves more disorder than a real glass has, and the composition may really crystallise or unmix. VASP then calculated the cells in r²SCAN+rVV10 at one k-point, without spin. A cell counts as relaxed if no force is over 0.15 eV/Å. A learned potential proposes how the ions follow a strain or a field, and directions in which it slides are pinned. That can leave one cell's modulus a fifth too high. The moduli are Voigt's averages, an upper bound. Neighbours are counted within 1.32 times the cation's usual distance to its three nearest anions, and their means are over the cations. The mean bond length averages each kind of bond's median. The formation energy is from the elements' crystals and molecules, whose runs had their own cutoff and k-meshes, with no correction. The electrons' responses are plain r²SCAN's. The spectrum is of independent electrons on a finer mesh, with the empty bands raised by HSE06's shift. Tauc's line is fitted where α is 30,000 to 200,000 per cm, and no gap is given where it ends well below the cells' lowest transitions. The index is at 633 nm, from ε∞ in a finite field, with that spectrum's dispersion.", "check_against_measurements": {"summary": "Against measurements on dense films and bulk glasses of oxides and oxynitrides, this method's mean error, and its root-mean-square error in a change, were: density 1% low and 5% (45 cases); Young's modulus 18% low and 21% (29 cases); index 1% high and 3% (34 cases); dielectric constant κ 3% low and 37% (76 cases); Tauc gap 13% low and 23% (31 cases, and 1 with no value). Over amorphous materials of all sorts, they were 1% high and 2% for 50 bond lengths, and 1% high and 13% for 53 coordination numbers. No formation energy or thermal conductivity was compared.", "properties": {"density": {"bar": "met", "least_change_taken_as_resolved": "12%"}, "Young's modulus": {"bar": "missed, with an error in a change of 21% (23% among films), against a bar of 11% and 64% for predicting no change", "least_change_taken_as_resolved": "26%"}, "refractive index": {"bar": "missed, with an error in a change of 4.1% among films, against a bar of 3.5% and 19% for predicting no change", "least_change_taken_as_resolved": "7%"}, "dielectric constant κ": {"bar": "missed, with an error in a change of 37% (45% among films), against a bar of 15% and 90% for predicting no change", "least_change_taken_as_resolved": "57%"}, "Tauc gap": {"bar": "missed, with an error in a change of 23%, against a bar of 9% and 39% for predicting no change", "least_change_taken_as_resolved": "26%"}, "mean bond length": {"bar": "missed, with an error in a change of 2.7% among films, against a bar of 2% and 22% for predicting no change", "least_change_taken_as_resolved": "4%"}, "mean coordination number": {"bar": "missed, with an error in a change of 13% (15% among films), against a bar of 10% and 69% for predicting no change", "least_change_taken_as_resolved": "17%"}}}, "atoms_in_the_cell": {"Al": 6, "Hf": 21, "La": 8, "O": 63}, "density_g_per_cm3": 7.774, "youngs_modulus_gpa": 119.356, "mean_coordination": 6.229, "mean_bond_length_angstrom": 2.188, "formation_energy_ev_per_atom": -3.667, "bulk_modulus_gpa": 112.564, "shear_modulus_gpa": 45.099, "failures": [], "structure_from_the_learned_potential": {"cubic_cell_side_angstrom": 10.894, "positions_angstrom": {"Al": [[4.387, 6.982, 1.45], [1.322, 10.235, 5.573], [0.919, 8.697, 7.57], [3.595, 8.809, 3.671], [9.913, 7.956, 9.931], [8.055, 1.376, 9.724]], "Hf": [[6.122, 3.765, 7.892], [8.19, 6.829, 7.349], [9.092, 9.735, 2.176], [5.658, 6.842, 5.206], [10.446, 2.085, 7.471], [7.929, 5.888, 2.428], [4.194, 1.767, 10.589], [6.622, 1.786, 1.904], [2.429, 6.82, 5.465], [0.194, 5.229, 7.323], [9.776, 7.944, 4.671], [9.952, 0.935, 4.436], [5.876, 4.845, 0.471], [2.911, 3.069, 8.063], [0.733, 4.631, 3.768], [9.488, 2.733, 1.792], [1.033, 7.541, 1.923], [8.652, 4.702, 9.674], [5.884, 10.535, 3.965], [3.601, 10.04, 0.927], [1.486, 1.613, 2.576]], "La": [[8.218, 10.289, 6.986], [1.093, 4.54, 10.752], [6.744, 9.26, 10.367], [0.808, 0.261, 10.174], [4.186, 3.334, 4.871], [4.283, 6.692, 8.562], [4.361, 10.626, 7.606], [8.291, 3.789, 5.155]], "O": [[7.075, 5.662, 4.309], [4.011, 10.322, 2.959], [7.178, 10.483, 2.448], [6.123, 10.636, 5.911], [2.813, 1.079, 1.182], [3.113, 7.571, 2.514], [2.311, 3.239, 3.348], [4.063, 5.813, 4.592], [7.758, 5.93, 0.3], [9.748, 6.33, 6.062], [0.148, 0.616, 6.196], [8.473, 7.735, 2.938], [7.018, 0.193, 8.945], [2.314, 8.847, 4.791], [8.043, 4.721, 7.583], [2.132, 9.916, 7.183], [6.265, 3.196, 6.024], [6.242, 6.408, 7.065], [5.496, 1.572, 3.554], [10.756, 2.699, 3.52], [9.562, 4.851, 3.133], [8.262, 1.447, 0.593], [1.78, 9.286, 0.91], [1.297, 1.759, 8.413], [4.837, 8.482, 0.676], [10.202, 0.538, 2.255], [1.819, 4.768, 8.423], [10.517, 3.662, 6.147], [7.951, 8.121, 5.821], [5.283, 8.524, 4.133], [1.322, 5.443, 2.036], [5.477, 0.428, 0.646], [7.362, 3.797, 1.815], [9.062, 10.05, 4.409], [7.474, 3.003, 9.422], [5.818, 6.167, 2.043], [8.331, 8.351, 8.698], [8.803, 1.588, 6.113], [1.453, 7.05, 7.276], [4.831, 2.2, 8.69], [3.311, 1.942, 6.427], [4.037, 7.571, 6.419], [1.688, 4.929, 5.604], [0.476, 2.337, 0.92], [0.672, 6.765, 4.106], [0.078, 7.065, 0.252], [10.313, 3.821, 8.728], [9.584, 0.96, 8.942], [4.036, 5.815, 0.196], [2.833, 3.109, 10.145], [9.78, 6.34, 8.845], [1.19, 0.305, 4.058], [10.856, 8.973, 6.074], [6.058, 5.196, 9.412], [8.281, 1.97, 3.367], [10.732, 8.768, 2.911], [4.275, 4.468, 7.384], [3.352, 10.842, 9.886], [5.228, 8.78, 8.728], [5.19, 3.004, 0.925], [9.688, 4.141, 0.364], [9.133, 9.126, 0.27], [0.157, 9.047, 9.074]]}}, "structure_relaxed_by_dft": {"cubic_cell_side_angstrom": 10.88, "positions_angstrom": {"Al": [[4.354, 6.95, 1.499], [1.309, 10.233, 5.579], [0.917, 8.683, 7.564], [3.602, 8.831, 3.676], [9.91, 7.948, 9.928], [8.011, 1.397, 9.711]], "Hf": [[6.11, 3.826, 7.861], [8.172, 6.809, 7.351], [9.073, 9.703, 2.176], [5.704, 6.872, 5.218], [10.415, 2.106, 7.432], [7.919, 5.858, 2.395], [4.209, 1.766, 10.558], [6.609, 1.791, 1.902], [2.466, 6.819, 5.406], [0.25, 5.249, 7.318], [9.756, 7.914, 4.666], [9.925, 0.922, 4.413], [5.839, 4.836, 0.444], [2.92, 3.055, 8.026], [0.729, 4.598, 3.799], [9.48, 2.726, 1.778], [1.038, 7.536, 1.947], [8.717, 4.686, 9.67], [5.897, 10.53, 3.964], [3.62, 10.038, 0.93], [1.482, 1.592, 2.569]], "La": [[8.228, 10.284, 6.988], [1.164, 4.545, 10.778], [6.715, 9.221, 10.357], [0.853, 0.299, 10.108], [4.189, 3.352, 4.867], [4.144, 6.638, 8.534], [4.37, 10.564, 7.591], [8.296, 3.804, 5.137]], "O": [[7.071, 5.66, 4.265], [4.012, 10.34, 2.961], [7.18, 10.482, 2.439], [6.134, 10.597, 5.922], [2.823, 1.083, 1.179], [3.098, 7.541, 2.591], [2.3, 3.224, 3.351], [4.108, 5.826, 4.57], [7.721, 5.907, 0.225], [9.741, 6.322, 6.08], [0.096, 0.585, 6.191], [8.476, 7.707, 2.912], [6.984, 0.192, 8.941], [2.321, 8.871, 4.805], [8.057, 4.711, 7.614], [2.11, 9.924, 7.198], [6.272, 3.225, 6.001], [6.232, 6.302, 7.06], [5.494, 1.58, 3.556], [10.739, 2.682, 3.51], [9.543, 4.837, 3.143], [8.248, 1.451, 0.586], [1.807, 9.25, 0.931], [1.288, 1.765, 8.331], [4.832, 8.453, 0.742], [10.183, 0.522, 2.262], [1.882, 4.817, 8.446], [10.543, 3.688, 6.117], [7.875, 8.06, 5.796], [5.295, 8.533, 4.11], [1.311, 5.435, 2.074], [5.477, 0.418, 0.637], [7.359, 3.796, 1.78], [9.018, 10.017, 4.412], [7.441, 3.049, 9.45], [5.824, 6.148, 2.01], [8.328, 8.342, 8.68], [8.788, 1.614, 6.094], [1.501, 7.057, 7.247], [4.827, 2.234, 8.661], [3.304, 1.919, 6.396], [4.064, 7.595, 6.384], [1.726, 4.931, 5.612], [0.473, 2.3, 0.91], [0.664, 6.756, 4.125], [0.088, 7.062, 0.266], [10.36, 3.833, 8.71], [9.544, 1.007, 8.916], [3.941, 5.79, 0.252], [2.77, 3.013, 10.1], [9.801, 6.345, 8.836], [1.163, 0.299, 4.063], [10.824, 8.947, 6.077], [5.86, 5.192, 9.384], [8.269, 1.982, 3.354], [10.72, 8.765, 2.929], [4.237, 4.454, 7.283], [3.362, 10.83, 9.871], [5.173, 8.719, 8.758], [5.165, 3.0, 0.934], [9.727, 4.171, 0.395], [9.101, 9.085, 0.273], [0.165, 9.038, 9.074]]}}, "run_times": ["melt and quench on the learned potential PET-MAD-S 1.6 (with VASP's single points, to correct its pressure), 6 runs (98 to 103 atoms): 3,618 to 9,944 s each on 4 vCPUs (AMD EPYC, Intel Xeon).", "r²SCAN+rVV10 relaxation in VASP, 6 runs (98 to 103 atoms): 651 to 1,550 s each on 16 vCPUs (AMD EPYC).", "r²SCAN response to a field in VASP, 4 runs (98 to 103 atoms): 1,856 to 2,552 s each on 16 vCPUs (AMD EPYC).", "r²SCAN+rVV10 force constants in VASP, 4 runs (98 to 103 atoms): 1,028 to 1,394 s each on 16 vCPUs (AMD EPYC).", "r²SCAN+rVV10 elastic constants in VASP, 6 runs (98 to 103 atoms): 1,202 to 4,630 s each on 16 vCPUs (AMD EPYC, Intel Xeon).", "HSE06 levels in VASP, 4 runs (98 to 103 atoms): 217 to 456 s each on 16 vCPUs (AMD EPYC, Intel Xeon).", "r²SCAN optical spectrum in VASP, 4 runs (98 to 103 atoms): 873 to 1,263 s each on 16 vCPUs (AMD EPYC)."]}